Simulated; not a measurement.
{"formula": "Zn3(VO)2(PO4)4", "space_group": "Fmm2", "property": "refractive index and optical absorption", "method": {"name": "r²SCAN by independent particles, moved to HSE06's gap, without excitons, local fields, phonons or spin–orbit coupling", "program": "dft", "known_error": "In our tests on 54 crystals with direct gaps over 1.2 eV, it missed the refractive index measured below the gap by 3% on average, while Abbe numbers were about a quarter too high, and absorption near the edge was often only half the measured."}, "notes": ["The onsets share the error of HSE06's gap. In our tests on 25 oxides of early transition metals to which it gave 2 to 4 eV, HSE06 missed the measured gap, mostly an edge of absorption, by 0.4 eV on average, and was usually too wide.", "The remaining notes are on the crystal's structure and ground state.", "The gap in r²SCAN is typically 20 to 30% too narrow, by our tests."], "structure": {"cell": {"a": 12.156, "b": 12.318, "c": 9.282}, "sites": [["Zn", "4a", 0, 0, 0], ["Zn", "8c", 0, 0.1189, 0.3936], ["V", "8b", 0.25, 0.25, 0.2121], ["P", "8c", 0, 0.1889, 0.7411], ["P", "8d", 0.1954, 0, 0.2383], ["O", "8b", 0.25, 0.25, 0.0437], ["O", "8c", 0, 0.1161, 0.8673], ["O", "8c", 0, 0.1416, 0.5935], ["O", "8d", 0.1109, 0, 0.3637], ["O", "8d", 0.1398, 0, 0.0939], ["O", "16e", 0.0985, 0.2274, 0.2623], ["O", "16e", 0.2318, 0.1027, 0.7586]], "relaxed_in": "r²SCAN", "starting_structure": "a calculated one from the Materials Project"}, "values": {"refractive_index_at_long_wavelengths": 1.81, "electronic_permittivity": 3.26, "refractive_index_at_589_nm": 1.87, "refractive_index_at_589_nm_by_polarisation": {"along a": 1.86, "along b": 1.92, "along c": 1.82}, "birefringence_at_long_wavelengths": 0.057, "birefringence_at_589_nm": 0.098, "abbe_number": 15, "onset_of_direct_absorption_at_1_per_μm_eV": 3.15, "onset_above_band_gap_eV": 0.05, "onset_of_direct_absorption_at_10_per_μm_eV": 3.5, "direct_absorption_at_589_nm_per_μm": 0, "efficiency_of_an_ideal_solar_cell_0.5_μm_thick_by_direct_absorption_percent": 2.9}, "ground_state": {"method": "r²SCAN", "program": "dft", "energy_above_hull_meV_per_atom": 48, "magnetic_order": "none"}, "notes_on_the_results": {"notes": ["Every transition is moved up by 1.37 eV, which makes the least direct gap 3.15 eV, as in HSE06. The band gap in HSE06 is 3.10 eV, and without phonons nothing is absorbed between the two.", "The transition across r²SCAN's least direct gap, at Γ, is weak: its Kane energy 2|p|²/m is 0.06 eV, as a mean over polarisations (0.19 along a, 0.00 along b and 0.00 along c). No transition at that point up to 3.0 eV higher has a mean Kane energy of 1 eV.", "Some polarisation reaches 1 per μm at 3.15 eV, and at 3.35 eV all of them do, a spread of 0.20 eV. By axis, it is first reached at 3.15 eV along a, 3.27 eV along b and 3.35 eV along c.", "Up to 10 eV, the mean ε₂, smoothed by 0.1 eV, has 7 peaks, of which the lowest in energy and the most prominent are 1.5 at 3.6 eV, 2.0 at 4.0 eV, 2.6 at 6.7 eV and 2.5 at 8.3 eV.", "Sunlight (AM1.5G) offers 1.3 mA/cm² above the band gap of 3.10 eV, of which a film 500 nm thick on a mirror, with no reflection at its front, absorbs 1.1. With only the radiative loss of a perfect absorber with that gap, a film's efficiency would be 2.9%.", "The remaining notes are on the crystal's structure and ground state.", "The crystal's relaxation began in space group Cm with 27 atoms in the primitive cell, and ended within 0.03 Å of the higher symmetry of space group Fmm2."]}, "run_times": {"this_property": ["HSE06 single point with band energies (27 atoms, 3×3×3 k-mesh, bands at 5 k-points): 35 s on 16 vCPUs (AMD EPYC).", "r²SCAN single point with independent-particle optics (27 atoms, 60 k-points, 182 bands, k·p interpolation between the k-points): 41 s on 16 vCPUs (AMD EPYC).", "r²SCAN single point with independent-particle optics (27 atoms, 60 k-points, 1 k-point for the optics, 48 empty bands): 23 s on 16 vCPUs (AMD EPYC).", "Together these used 26 vCPU-minutes."]}}